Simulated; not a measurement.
{"formula": "LaY2Sn7", "space_group": "Cmmm", "property": "relaxed structure and formation energy", "method": {"name": "r²SCAN", "program": "dft", "known_error": "On alloys and other crystals with few anions or none in our tests, it missed measured formation enthalpies by 0.05 eV per atom and volumes by 1.5% on average. Its competing phases and elements may have used any of our builds. Put on one zero, their energies agreed within 0.13 meV per atom in nine of ten, but about one magnetic run in fifty ended in another state."}, "notes": ["A learned potential took the relaxation's first steps, and DFT finished it. No distortion of lower symmetry was looked for, except any that an order of spins or orbitals brings, so the crystal may be unstable against one.", "The values with spin–orbit coupling rest on a further run, with no atom moved. All the others leave it out.", "The hull is built from a list of measured and predicted phases of these elements, in the same method. Most of those were relaxed by a learned potential and then loosely by DFT, which in a few left the potential's cell as it was.", "In our tests the cohesive energies of 22 transition metals missed by 0.4 eV per atom on average, and a compound carries its elements' errors in proportion.", "The states at the Fermi level are averaged over about 0.1 eV.", "A label such as Sn1 counts that element's sites, in the structure's order.", "The formation energy is relative to double hcp La, hcp Y (ferromagnetic in r²SCAN, unlike the real metal; the moments lower that metal by about 40 meV per Y atom) and grey Sn.", "Our list of phases has no other structure of this formula, so none was compared.", "r²SCAN puts grey tin, the reference for Sn, about 0.1 eV per atom too far below white tin, the metal (against the real difference in Mehl et al., arXiv:2010.07168). So a metal's formation energy can be about 0.1 eV too high for each Sn atom, as our fit to measured intermetallics also finds, with a wide scatter. That changes its energy above the hull only where elemental Sn is a competing phase."], "structure": {"cell": {"a": 4.441, "b": 26.867, "c": 4.51}, "sites": [["La", "2a", 0, 0, 0], ["Y", "4j", 0, 0.3104, 0.5], ["Sn", "2c", 0.5, 0, 0.5], ["Sn", "4i", 0, 0.2127, 0], ["Sn", "4i", 0, 0.4007, 0], ["Sn", "4j", 0, 0.0985, 0.5]], "relaxed_in": "r²SCAN", "before_relaxation": {"source": "a calculated one from the Open Quantum Materials Database", "space_group": "Cmmm", "cell": {"a": 4.448, "b": 26.643, "c": 4.51}, "sites": [["La", "2a", 0, 0, 0], ["Y", "4j", 0, 0.3096, 0.5], ["Sn", "2c", 0.5, 0, 0.5], ["Sn", "4i", 0, 0.2116, 0], ["Sn", "4i", 0, 0.4005, 0], ["Sn", "4j", 0, 0.0988, 0.5]]}}, "values": {"formation_energy_eV_per_atom": -0.575, "energy_above_hull_meV_per_atom": 33, "cohesive_energy_eV_per_atom": 4.07, "band_gap_eV": 0.0, "states_at_fermi_level_per_eV_per_atom": 0.38, "unenhanced_sommerfeld_coefficient_mJ_per_K2_per_mol_of_atoms": 0.89, "density_g_per_cm3": 7.08, "volume_Å3_per_atom": 26.9, "magnetic_order": "none", "formation_energy_with_spin_orbit_eV_per_atom": -0.576, "band_gap_with_spin_orbit_eV": 0.0, "states_at_fermi_level_with_spin_orbit_per_eV_per_atom": 0.37, "dimensions_of_bonding": 3, "is_polar": false, "nearest_neighbours_Å": {"Sn–Sn": 2.99, "La–Sn": 3.16, "Y–Sn": 3.22}, "neighbours": {"La": "12 Sn (4 at 3.16, 4 at 3.47 and 4 at 3.48 Å) [cuboctahedron]", "Y": "10 Sn at 3.22 to 3.46 Å and 2 Y at 3.93 Å", "Sn1": "4 La at 3.16 Å and 8 Sn (4 at 3.45 and 4 at 3.49 Å) [cuboctahedron]", "Sn2": "2 Sn at 2.99 Å and 6 Y (4 at 3.22 and 2 at 3.46 Å)", "Sn3": "6 Sn (4 at 3.16 and 2 at 3.49 Å), 2 Y at 3.31 Å and 2 La at 3.47 Å", "Sn4": "6 Sn (4 at 3.16 and 2 at 3.45 Å), 2 Y at 3.30 Å and 2 La at 3.48 Å"}, "lowest_mixture_of_other_formulas": [{"formula": "La2Sn5", "space_group": "Cmmm", "share_of_atoms": 0.35, "formation_energy_eV_per_atom": -0.641, "structure_is_from": "the Materials Project"}, {"formula": "Y2Sn5", "space_group": "Pmmn", "share_of_atoms": 0.35, "formation_energy_eV_per_atom": -0.549, "structure_is_by_analogy": true}, {"formula": "YSn2", "space_group": "Cmcm", "share_of_atoms": 0.3, "formation_energy_eV_per_atom": -0.639, "structure_is_from": "the Materials Project"}], "energy_above_that_mixture_meV_per_atom": 33}, "notes_on_the_results": {"notes": ["No lower state came from starting with parallel spins."]}, "run_times": {"relaxation_and_ground_state": ["The learned potential PET-MAD, first guess at the structure, which DFT may not use (10 atoms): 11 s on 4 vCPUs (AMD EPYC).", "r²SCAN single point, 4 runs (10 atoms): from 12 s (120 k-points, light settings) to 19 s (120 k-points, spin-polarised, light settings) on 4 vCPUs (AMD EPYC), summing to 66 s.", "r²SCAN single point (10 atoms, 432 k-points): 9 s on 16 vCPUs (AMD EPYC).", "r²SCAN relaxation, 2 runs (10 atoms): 13 s (160 k-points, 5 steps) and 21 s (432 k-points, 4 steps) on 16 vCPUs (AMD EPYC).", "r²SCAN single point with band energies (10 atoms, 243 k-points, bands at 182 k-points): 12 s on 16 vCPUs (AMD EPYC).", "r²SCAN single point with density of states (10 atoms, 100 k-points, 800-point k-mesh for the density of states): 16 s on 16 vCPUs (AMD EPYC).", "r²SCAN+SOC single point with density of states (10 atoms, 100 k-points, 800-point k-mesh for the density of states): 39 s on 16 vCPUs (AMD EPYC).", "Together these used 34 vCPU-minutes."]}}